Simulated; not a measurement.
{"material": "amorphous Sn₇₃In₂₇ oxide", "nominal_atomic_percent": {"In": 9.42, "O": 65.1, "Sn": 25.48}, "how_its_cells_were_made": "The learned potential PET-MAD-S 1.6 cooled 6 melts of about 102 atoms (starting temperature 3400 to 4000 K) at 75 to 88 K/ps, with its pressure corrected to DFT's, to 45% of their starting temperature, and then to 300 K in a few ps. VASP, in r²SCAN+rVV10 without spin, then relaxed each glass's atoms and volume at 0 K. Springs kept the hot anions from pairing. So fast a quench leaves more disorder than a real glass has, and the composition may really crystallise or unmix.", "cell": "Number 3 of 6. One cell's values scatter about the glass's.", "atoms_in_the_cell": {"In": 10, "O": 67, "Sn": 26}, "structure": {"method": "A learned potential's quench, last relaxed in r²SCAN+rVV10 by our DFT code.", "cubic_cell_side_angstrom": 10.942, "positions_angstrom": {"In": [[5.06, 4.49, 3.74], [2.67, 9.6, 6.08], [5.08, 8.64, 3.34], [0.62, 1.52, 7.77], [7.47, 0.49, 0.44], [2.52, 7.08, 8.39], [9.68, 5.82, 7.79], [3.46, 1.72, 5.52], [0.87, 4.28, 2.78], [1.88, 9.98, 2.75]], "O": [[8.5, 10.07, 9.84], [1.63, 8.07, 1.75], [4.03, 10.02, 1.8], [4.06, 1.74, 9.5], [8.8, 6.79, 0.98], [5.37, 9.19, 5.5], [1.99, 9.06, 8.0], [10.72, 6.04, 2.97], [4.98, 2.76, 7.0], [8.53, 10.05, 4.9], [0.53, 8.93, 5.31], [3.27, 10.26, 10.03], [5.06, 6.12, 8.12], [0.69, 0.11, 9.36], [2.95, 8.59, 4.12], [9.19, 1.94, 0.38], [1.36, 0.34, 6.18], [7.21, 7.83, 3.5], [3.21, 0.31, 3.98], [10.7, 4.17, 6.85], [4.05, 0.15, 6.86], [7.11, 1.68, 5.5], [7.19, 7.31, 6.51], [3.0, 4.49, 0.1], [7.48, 4.52, 10.82], [5.96, 1.82, 1.31], [4.97, 6.64, 4.08], [4.95, 8.85, 8.62], [0.28, 7.15, 8.29], [1.03, 3.4, 4.66], [3.22, 7.41, 10.31], [4.62, 2.49, 3.89], [8.23, 6.86, 8.95], [5.21, 4.05, 9.63], [10.18, 4.5, 9.62], [1.65, 2.53, 9.5], [9.91, 2.99, 3.11], [1.24, 6.3, 5.4], [6.18, 10.6, 3.43], [3.39, 4.75, 5.4], [0.7, 3.04, 1.16], [7.27, 1.66, 9.46], [8.72, 0.29, 2.19], [0.21, 0.24, 3.54], [7.3, 5.11, 3.19], [6.75, 10.7, 7.51], [7.73, 4.24, 8.14], [9.9, 1.48, 6.06], [0.94, 5.91, 0.49], [9.88, 10.09, 7.43], [6.39, 7.02, 10.77], [7.39, 9.22, 1.13], [9.35, 6.53, 5.62], [2.33, 2.68, 7.0], [2.31, 4.96, 8.26], [6.02, 4.93, 5.58], [5.8, 10.43, 10.44], [3.32, 1.85, 1.19], [10.05, 8.54, 2.91], [4.58, 7.54, 1.54], [3.46, 7.5, 6.49], [1.0, 0.23, 1.16], [9.65, 1.96, 8.49], [8.37, 4.16, 5.48], [2.68, 5.49, 2.87], [10.33, 8.46, 10.6], [5.23, 4.72, 1.6]], "Sn": [[6.58, 5.6, 9.24], [2.19, 0.86, 10.62], [6.65, 10.72, 5.47], [4.52, 8.92, 10.94], [4.68, 3.16, 0.41], [8.22, 8.2, 10.51], [8.23, 9.47, 2.94], [3.08, 6.62, 4.64], [5.4, 7.78, 7.02], [4.88, 10.91, 8.69], [8.66, 3.15, 9.83], [1.02, 4.16, 10.45], [1.64, 4.49, 6.28], [10.69, 7.33, 4.5], [10.4, 1.41, 1.93], [10.74, 7.35, 1.33], [8.46, 0.37, 8.33], [6.81, 3.36, 6.48], [3.73, 3.43, 8.39], [4.62, 0.9, 2.58], [7.03, 5.81, 1.4], [10.5, 10.66, 5.37], [0.18, 9.16, 8.8], [9.96, 3.16, 5.08], [2.93, 6.41, 1.07], [7.45, 6.24, 4.87]]}}, "density": {"method": "The volume that VASP's r²SCAN+rVV10 gave after the learned potential's quench.", "known_error": "It was 4% from the measured density (root mean square) in 45 oxide glasses and dense films.", "g_per_cm3": 6.73}, "thermal_conductivity": {"method": "Calculated by the harmonic theory of Allen and Feldman, in r²SCAN+rVV10 without spin, by our plane-wave PAW DFT code. That relaxed the cell's atoms again at its volume, to 0.003 eV/Å, and found its force constants by perturbation theory, at 500 eV and Γ. They were interpolated to 4×4×4 wavevectors, with the long-ranged forces of the Born charges. A mode's diffusivity sums its couplings to the others by the heat flux, and we gave that sum's delta function a Gaussian's standard deviation of 1 meV, which is four spacings of the lower half of the modes. The modes have Bose–Einstein statistics, and the structure is frozen at every temperature. Anharmonicity, the long free paths of sound waves, any electrons' heat and a film's interfaces are left out.", "known_error": "It usually reads low, and it failed its check on films. For about 55 bulk oxide glasses at room temperature, it gave a median 0.8 of the measured value, and 0.65 to 1.1 for eight in ten. About a quarter of those were measured as diffusivities, which we multiplied by our own heat capacities. For 19 oxide and nitride films the median was 0.8 too, but that range was 0.5 to 1.6, and it predicted the changes between one laboratory's films no better than assuming none. In–Zn and In–Ga–Zn oxides read 0.45 to 0.75, and no oxide of Hf or Zr could be checked. Other temperatures are nearly unchecked, and the cold values can be much lower still, as Si₃N₄'s was at 100 K.", "cautions": ["Some of these results are doubtful; see the notes after them."], "at_300_k_w_per_m_k": 0.821, "along_x_y_and_z_at_300_k_w_per_m_k": [0.772, 0.839, 0.852], "by_temperature_w_per_m_k": {"100 K": 0.452, "150 K": 0.597, "200 K": 0.699, "250 K": 0.771, "300 K": 0.821, "400 K": 0.883, "500 K": 0.918, "600 K": 0.938}, "notes_on_the_results": {"cautions": ["In this cell, some interpolated modes away from Γ are imaginary, and are left out."]}}, "dielectric_response": {"method": "Perturbation theory in r²SCAN+rVV10 by our DFT code, on a shifted 2×2×2 mesh, with the ions' part from the harmonic modes at Γ. One soft mode can dominate that part in a cell.", "known_error": "These weren't themselves checked against measurements. In 356 oxide cells both constants were a median 2% above those of a method in VASP, whose static constant erred by about 25% against measured oxides. That one was 1.6 to 1.8 times too high for five of nine films with much La or Zr, and only 0.4 to 0.6 of the four highest measured constants, those of Nb₂O₅, SrTa₂O₆, LaLuO₃ and a bismuth borate.", "electronic_dielectric_constant": 4.4, "static_dielectric_constant": 16.7, "mean_born_charges_e": {"In": 3.47, "O": -2.1, "Sn": 4.09}}, "run_times": ["r²SCAN+rVV10 relaxation, perturbation theory with a field and Allen–Feldman sums in our DFT code (103 atoms): 717 s on 16 vCPUs (AMD EPYC)."]}